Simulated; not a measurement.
{"formula": "C12H16CuN4O4", "space_group": "P2_1/c", "property": "surface energy and band edges", "of": {"face": "(0 1 0)", "termination": "half a plane of H, with H at 0.27 Å, H at 0.46 Å, H at 0.56 Å, O at 0.66 Å, CO at 0.84 Å, C at 1.04 Å, C2H3 at 1.31 Å, C at 1.50 Å, N at 1.87 Å, CuC2H2N2 at 2.11 Å, N at 2.34 Å, C at 2.71 Å, C2H3 at 2.90 Å, C at 3.17 Å, CO at 3.37 Å, O at 3.55 Å, H at 3.65 Å, H at 3.75 Å, H at 3.94 Å, 2 H at 4.24 Å and H at 4.54 Å beneath it as cut"}, "method": {"name": "r²SCAN+rVV10 on a slab, with HSE06 for the band edges that are marked so", "program": "dft", "known_error": "Magnets with a gap are untested, and on ten faces of other crystals ionisation energies were on average 0.8 eV too low in r²SCAN and 0.4 eV off in HSE06, and up to 1.7 and 1.1 too low."}, "notes": ["The slab was started in the crystal's magnetic order, and no other was tried at the face.", "The band edges are the crystal's own, and leave out the face's states in the gap.", "Layers, chains or molecules can stay where the learned potential left them, with forces under the limit, so the outer atoms' moves are unsure.", "The moments are sizes, for each element's outermost atoms, however deep those lie. Each is within a sphere whose radius is about 0.4 of its atom's shortest bond, so a change in that bond at the face changes the value by that alone.", "The cut leaves half of one plane on each side, and a face that ends in a whole plane can have very different values.", "The cut breaks no bond between nearest neighbours.", "The slab's atoms weren't shaken in DFT, so any distortion that orders the orbitals at the face may have been missed. In our tests with a U on six faces whose ions have a choice of orbitals, shaking lowered two surface energies, by 12 and 23%.", "The slab is bare and stoichiometric. A learned potential (PET-OMat) chose its cut and starting positions, from which r²SCAN+rVV10 relaxed it, with its middle held. A reconstruction may have been missed.", "The remaining notes are on the crystal's structure and ground state.", "r²SCAN binds monovalent Cu in oxides too weakly against divalent Cu and the metal, by about 0.1 eV for each Cu atom in our test against measurement. So it makes Cu₂O unstable against CuO and Cu, though the real one is stable.", "Without a U, the gap in r²SCAN+rVV10 of a compound with moments on an open d shell can be several times too narrow.", "r²SCAN+rVV10 can choose the wrong magnetic order, or give one to a crystal that really has none."], "caution": "The crystal's structure or ground state is in some doubt; see the notes after the results.", "values": {"surface_energy_J_per_m2": 0.17, "ionisation_energy_eV": 4.69, "electron_affinity_eV": 3.27, "ionisation_energy_hse06_eV": 6.07, "electron_affinity_hse06_eV": 2.09, "gap_at_face_eV": 1.02, "filled_surface_states_above_valence_top_eV": 0.41, "tensile_surface_stress_averaged_over_directions_N_per_m": 0.0, "outer_atoms_move_out_from_slab_middle_A": {"H": 0.01}, "moment_within_spheres_of_topmost_atoms_μB": {"Cu": 0.69}, "their_moment_within_spheres_in_the_crystal_μB": {"Cu": 0.69}}, "structure": {"cell": {"a": 5.589, "b": 8.545, "c": 14.702, "beta": 104.73}, "sites": [["N", "4e", 0.1214, 0.0274, 0.1382], ["N", "4e", 0.3163, 0.5167, 0.7856], ["H", "4e", 0.0385, 0.7465, 0.3398], ["H", "4e", 0.1563, 0.0846, 0.5448], ["H", "4e", 0.2128, 0.1924, 0.3474], ["H", "4e", 0.1859, 0.0059, 0.6588], ["H", "4e", 0.2899, 0.6031, 0.0734], ["H", "4e", 0.3368, 0.6805, 0.6779], ["H", "4e", 0.3808, 0.5956, 0.9238], ["H", "4e", 0.4973, 0.7147, 0.8475], ["Cu", "2a", 0, 0, 0], ["C", "4e", 0.0765, 0.1501, 0.1919], ["C", "4e", 0.1984, 0.1249, 0.284], ["C", "4e", 0.2666, 0.5711, 0.6969], ["C", "4e", 0.2737, 0.0143, 0.6006], ["C", "4e", 0.4764, 0.5936, 0.8676], ["C", "4e", 0.4914, 0.5902, 0.5078], ["O", "4e", 0.2778, 0.6456, 0.5035], ["O", "4e", 0.3159, 0.1689, 0.9772]], "relaxed_in": "r²SCAN+rVV10", "starting_structure": "a measured one from the Crystallography Open Database", "slab": {"atoms": 222, "thickness_A": 25.6, "surface_cell": {"a": 5.59, "b": 14.34, "gamma": 97.4}}}, "ground_state": {"method": "r²SCAN+rVV10", "program": "dft", "energy_above_hull_meV_per_atom": 186, "magnetic_order": "ferromagnetic", "kind_of_order_is_decided_in_this_method": false}, "notes_on_the_results": {"notes": ["The remaining notes are on the crystal's structure and ground state.", "Its volume ends 5% smaller than in the measured structure from which it began. The calculation leaves out thermal and zero-point expansion.", "The magnetic order is undecided, since the lowest states are too close to rank with confidence."]}, "run_times": {"this_property": ["The learned potential PET-OMat, first guess at the structure, which DFT may not use (74 atoms): 27 s on 4 vCPUs (AMD EPYC).", "The learned potential PET-OMat, screening and relaxations of candidate slabs, 6 runs: from 8 s (at most 96 atoms) to 12 min (at most 200 atoms, 5 faces) on 16 vCPUs (AMD EPYC), summing to 36 min.", "r²SCAN+rVV10 relaxation in a fixed cell, 7 runs (spin-polarised, cell with vacuum): from 3.7 min (222 atoms, 15 k-points, 2 steps) to 11 min (148 atoms, 4 k-points, 13 steps) on 16 vCPUs, summing to 51 min.", "r²SCAN+rVV10 single point, 13 runs (spin-polarised): from 38 s (148 atoms, 3 k-points, cell with vacuum) to 18 min (222 atoms, 28 k-points, cell with vacuum) on 16 vCPUs, summing to 37 min.", "r²SCAN+rVV10 single point with band energies, 4 runs (spin-polarised): from 33 s (74 atoms, 18 k-points, bands at 1 k-point) to 28 min (222 atoms, 28 k-points, bands at 14 k-points, cell with vacuum) on 16 vCPUs (Intel Xeon), summing to 54 min.", "HSE06 single point with band energies (74 atoms, 18 k-points, bands at 1 k-point, spin-polarised): 53 s on 32 vCPUs (AMD EPYC).", "HSE06 single point, 3 runs (148 atoms, spin-polarised, cell with vacuum): from 7.4 min (3 k-points) to 29 min (6 k-points) on 16 vCPUs (Intel Xeon), summing to 58 min.", "Together these used 63 vCPU-hours.", "These runs were for 3 cuts of its faces together."]}}